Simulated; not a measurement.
{"formula": "Nb4VO12", "space_group": "P1", "property": "band gap and magnetic moments under pressure", "method": {"name": "r²SCAN+U (U = 1 eV on V), from cells of slightly less and more volume with the shape and atoms relaxed, at 0 K", "program": "dft", "known_error": "In our tests of r²SCAN on nine mostly stiff crystals without moments, the gap's dE/d ln V was on average 1.0 eV from the measured one and its dE/dP 7 meV per GPa, though a soft crystal's error per GPa can be many times that, and those tests say nothing of a magnet's slopes."}, "notes": ["The remaining notes are on the crystal's structure and ground state.", "r²SCAN+U can choose the wrong magnetic order, or give one to a crystal that really has none.", "A U can give moments to a compound with one d electron that really has none, as it does the metal SrVO₃, and VO₂, whose ions really pair."], "caution": "The crystal's structure or ground state is in some doubt; see the notes after the results.", "values": {"gap_slope_with_pressure_meV_per_GPa": -15.1, "gap_slope_with_log_volume_eV": 1.34, "least_direct_gap_slope_with_log_volume_eV": null, "log_moment_slope_with_log_volume": 0.28, "hydrostatic_bulk_modulus_GPa": 88.2}, "structure": {"cell": {"a": 5.077, "b": 5.553, "c": 7.65, "alpha": 84.78, "beta": 89.57, "gamma": 89.77}, "sites": [["Nb", "1a", 0, 0, 0], ["Nb", "1a", 0.0281, 0.0197, 0.4678], ["Nb", "1a", 0.4912, 0.4861, -0.0023], ["Nb", "1a", 0.527, 0.4879, 0.4773], ["V", "1a", 0.5348, 0.8896, 0.6993], ["O", "1a", 0.1333, 0.0171, 0.2374], ["O", "1a", 0.199, 0.332, 0.9365], ["O", "1a", 0.2557, 0.7513, 0.5562], ["O", "1a", 0.3251, 0.8538, 0.9037], ["O", "1a", 0.3516, 0.195, 0.5736], ["O", "1a", 0.4026, 0.5247, 0.2507], ["O", "1a", 0.6138, 0.5598, 0.7466], ["O", "1a", 0.7076, 0.2201, 0.0409], ["O", "1a", 0.7238, 0.8267, 0.4611], ["O", "1a", 0.8135, 0.7272, 0.0452], ["O", "1a", 0.8427, 0.0223, 0.7367], ["O", "1a", 0.8497, 0.338, 0.4424]], "relaxed_in": "r²SCAN+U (U = 1 eV on V)", "starting_structure": "a calculated one from the Materials Project"}, "ground_state": {"method": "r²SCAN+U", "program": "dft", "energy_above_hull_meV_per_atom": 49, "band_gap_eV": 1.58, "magnetic_order": "ferromagnetic", "kind_of_order_is_decided_in_this_method": false}, "notes_on_the_results": {"notes": ["With 2% less and more volume (steps of 0.02 in ln V), and the shape and atoms relaxed, in the same magnetic order, the pressure changes by +1.82 and −1.71 GPa, which is a bulk modulus of 88.2 GPa. Each 1% of volume changes a by 0.38%, b by 0.30% and c by 0.30%, and the angles too.", "The r²SCAN+U gap changes by −27 meV when squeezed and by +27 meV when stretched, so dE/d ln V is 1.34 eV and dE/dP is −15.1 meV per GPa.", "The least direct gap is given no slope, since the cell folds the bands of a smaller one.", "The integral of the spin density's size, which is 0.07 μB per atom, changes by −0.54% when squeezed and by +0.59% when stretched, so d ln m/d ln V is 0.28. The net moment doesn't change.", "The remaining notes are on the crystal's structure and ground state.", "The magnetic order is undecided, since the lowest states are too close to rank with confidence.", "The gap depends on the order: in r²SCAN+U and on the same k-points, another state, with opposed spins and no net moment, has a gap that is 0.07 eV wider."]}, "run_times": {"this_property": ["r²SCAN+U relaxation in a fixed cell, 11 runs (17 atoms, 192 k-points, spin-polarised): from 85 s (4 steps) to 3.4 min (7 steps) on 16 vCPUs (AMD EPYC), summing to 27 min.", "r²SCAN+U single point with band energies, 3 runs (17 atoms, 192 k-points, spin-polarised): from 41 s (bands at 98 k-points) to 53 s (bands at 97 k-points) on 16 vCPUs (AMD EPYC), summing to 2.4 min.", "Together these used 8.0 vCPU-hours."]}}